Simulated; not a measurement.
{"formula": "SrSO4", "space_group": "Pnma", "property": "band gap", "method": {"name": "HSE06, without phonons or spin–orbit coupling, but for the values that name the coupling", "program": "dft"}, "notes": ["Coordinates of k are in the reciprocal axes of the conventional cell.", "The remaining notes are on the crystal's structure and ground state.", "A crystal with this formula and space group has been made, but this one began from another, predicted structure, and needn't have the same arrangement of atoms."], "values": {"band_gap_eV": 7.75, "gap_type": "indirect", "valence_top_at": "zone-boundary point k = (0, 0.5, 0.5)", "conduction_bottom_at": "Γ", "least_direct_gap_eV": 7.91, "least_direct_gap_at": "Γ", "band_gap_with_spin_orbit_eV": 7.75}, "structure": {"cell": {"a": 13.974, "b": 5.2, "c": 4.634}, "sites": [["Sr", "4c", 0.0959, 0.25, 0.2171], ["S", "4c", 0.3671, 0.25, 0.1497], ["O", "4c", 0.2705, 0.25, 0.2669], ["O", "4c", 0.3679, 0.25, 0.831], ["O", "8d", 0.0783, 0.5181, 0.7473]], "relaxed_in": "r²SCAN", "starting_structure": "a calculated one from the Alexandria database"}, "ground_state": {"method": "r²SCAN", "program": "dft", "energy_above_hull_meV_per_atom": 43, "band_gap_eV": 6.59, "magnetic_order": "none"}, "notes_on_the_results": {"notes": ["Spin–orbit coupling doesn't change the gap in r²SCAN on this structure, and so is taken not to change HSE06's.", "The remaining notes are on the crystal's structure and ground state.", "The crystal lies 43 meV per atom above another structure of this formula, one built by analogy with a form of SrSeO₄, in space group P2_1/c."], "on_the_method": {"known_error": "In our tests on 19 crystals other than halides to which it gave over 6 eV, HSE06 missed the measured gap, mostly an edge of absorption, by 0.65 eV on average, and was usually too narrow."}}, "run_times": {"this_property": ["HSE06 single point with band energies (24 atoms, 18 k-points, bands at 6 k-points): 18 s on 16 vCPUs (AMD EPYC).", "r²SCAN+SOC single point with band energies (24 atoms, 32 k-points, with a search for the band edges over many further k-points): 18 s on 16 vCPUs (AMD EPYC).", "Together these used 9.6 vCPU-minutes.", "Of these, the runs added for a study of the band edges with spin–orbit coupling (methods run: r²SCAN+SOC) used 4.8 vCPU-minutes.", "A calculation may also rest on runs that weren't added for it."]}}